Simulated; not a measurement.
{"formula": "La2Pd3Zn2", "space_group": "C2/m", "property": "electric field gradients and quadrupole couplings", "method": {"name": "r²SCAN", "program": "our DFT code", "known_error": "In our tests on 74 crystals, 83 quadrupole couplings of various elements lay typically 10% from the measured ones, and within 25% four times in five, though small ones can be far off."}, "notes": ["The gradients are for atoms at rest. Vzz is the tensor's principal value of largest size. A coupling is the size of eQVzz/h, for the isotope's tabulated quadrupole moment Q (Stone, IAEA, INDC(NDS)-0833, 2021). A site's number counts its element's sites in the structure's order."], "caution": "Some of these results are doubtful; see the notes after them.", "structure": {"cell": {"a": 10.772, "b": 4.026, "c": 7.098, "beta": 110.69}, "sites": [["La", "4i", 0.3742, 0, 0.2425], ["Pd", "2a", 0, 0, 0], ["Pd", "4i", 0.1275, 0, 0.4379], ["Zn", "4i", 0.348, 0, 0.775]], "relaxed_in": "r²SCAN", "starting_structure": "a calculated one from the Alexandria database"}, "values": {"sites": {"La": {"Vzz_1e21_V_per_m2": -5.32, "asymmetry": 1.0, "isotope": "139La", "quadrupole_coupling_size_MHz": 26.5, "highest_NQR_line_MHz": 5.08}, "Pd1": {"Vzz_1e21_V_per_m2": -12.0, "asymmetry": 0.69, "isotope": "105Pd", "quadrupole_coupling_size_MHz": 192, "highest_NQR_line_MHz": 53.5}, "Pd2": {"Vzz_1e21_V_per_m2": 6.31, "asymmetry": 0.72, "isotope": "105Pd", "quadrupole_coupling_size_MHz": 101, "highest_NQR_line_MHz": 27.9}, "Zn": {"Vzz_1e21_V_per_m2": 6.13, "asymmetry": 0.19, "isotope": "67Zn", "quadrupole_coupling_size_MHz": 18.1, "highest_NQR_line_MHz": 5.39}}}, "ground_state": {"method": "r²SCAN", "program": "our DFT code", "energy_above_hull_meV_per_atom": 90, "magnetic_order": "none"}, "notes_on_the_results": {"notes": ["The gradient at Pd1 and Pd2 is what is left of large parts that cancel. In our repeats of gradients over 0.3 × 10²¹ V/m² that passed our other checks, our DFT code's and VASP's sizes differed by over a quarter at 3 of 36 sites of Pd and 12 of 55 of Pt.", "At Pd1, Pd2 and Zn, a coarser mesh of k-points may change the gradient by up to a quarter, or by 0.04 × 10²¹ V/m² where it is small.", "Where the asymmetry is near 1, Vzz's sign and axis say little.", "The remaining notes are on the crystal's structure and ground state.", "Another structure of this formula, one from Alexandria in space group Cmcm, lies 81 meV per atom below the crystal."]}, "run_times": {"this_property": ["Our DFT code, r²SCAN single point with electric field gradients, 2 runs (7 atoms): 11 s (1,280 k-points) and 52 s (2,800 k-points) on 16 vCPUs."]}}